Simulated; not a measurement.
{"formula": "Fe5Si3", "space_group": "P6_3/mcm", "property": "surface energy and work function", "of": {"face": "(1 0 -1 0)", "termination": "Si, with Fe at 0.33 Å beneath it as cut"}, "method": {"name": "r²SCAN on a slab", "program": "dft", "known_error": "In our r²SCAN tests on four faces of Fe and Ni, work functions were 0.25 to 1.0 eV too low, and Fe's mean surface energy matched measurement; other magnets' are untested."}, "notes": ["The slab was started in the crystal's magnetic order, and no other was tried at the face.", "The surface stress is rough: in our test on one face of a metal, it went from 0.8 to 1.9 N/m with the mesh and the thickness.", "The moments are sizes, for each element's outermost atoms, however deep those lie. Each is within a sphere whose radius is about 0.4 of its atom's shortest bond, so a change in that bond at the face changes the value by that alone.", "The cut breaks 37.8 Fe–Si (2.35 to 2.50 Å) and 25.2 Fe–Fe (2.88 Å) bonds per nm², for the two new faces together.", "The slab is bare and stoichiometric. A learned potential (PET-OMat) chose its cut and starting positions, from which r²SCAN relaxed it. A reconstruction may have been missed, and no other thickness was tried.", "The remaining notes are on the crystal's structure and ground state.", "r²SCAN puts the magnetic metals Cr, Fe and Co too low in energy beside many of their compounds, so one that has been made can seem unstable, most of all where that element is among its competing phases.", "r²SCAN can give a metal moments that are too large, or that the real one lacks, and can choose the wrong order."], "caution": "The crystal's structure or ground state is in some doubt; see the notes after the results.", "values": {"surface_energy_J_per_m2": 2.21, "work_function_eV": 4.88, "tensile_surface_stress_averaged_over_directions_N_per_m": 3.7, "outer_atoms_move_out_from_slab_middle_A": {"Si": 0.13}, "moment_within_spheres_of_topmost_atoms_μB": {"Fe": 2.42}, "their_moment_within_spheres_in_the_crystal_μB": {"Fe": 1.7}}, "structure": {"cell": {"a": 6.72, "c": 4.67}, "sites": [["Fe", "4d", "1/3", "2/3", 0], ["Fe", "6g", 0.2345, 0, 0.25], ["Si", "6g", 0.6012, 0, 0.25]], "relaxed_in": "r²SCAN", "starting_structure": "a measured one from the Crystallography Open Database", "slab": {"atoms": 32, "thickness_A": 11.5, "surface_cell": {"a": 4.67, "b": 6.8, "gamma": 90.0}}}, "ground_state": {"method": "r²SCAN", "program": "dft", "energy_above_hull_meV_per_atom": 6, "magnetic_order": "antiferromagnetic"}, "notes_on_the_results": {"notes": ["The remaining notes are on the crystal's structure and ground state.", "In its magnetic order, a distortion strains the crystal by up to 1.2% and shifts atoms by up to 0.09 Å, which is averaged out in the structure that is given."]}, "run_times": {"this_property": ["The learned potential PET-OMat, first guess at the structure, which DFT may not use (32 atoms): 8 s on 4 vCPUs (Intel Xeon).", "The learned potential PET-OMat, screening and relaxations of candidate slabs, 3 runs (at most 96 atoms): from 49 s (1 face) to 94 s (7 faces) on 16 vCPUs, summing to 3.6 min.", "r²SCAN relaxation in a fixed cell, 3 runs (spin-polarised, cell with vacuum): from 5.7 min (32 atoms, 48 k-points, 5 steps) to 5.3 h (96 atoms, 24 k-points, 6 steps) on 16 vCPUs (AMD EPYC), summing to 6.7 h.", "r²SCAN relaxation in a fixed cell (96 atoms, 24 k-points, spin-polarised, cell with vacuum, 6 steps): 31 min on 32 vCPUs (AMD EPYC).", "r²SCAN single point, 4 runs (spin-polarised): from 8.3 min (32 atoms, 630 k-points) to 35 min (96 atoms, 35 k-points, cell with vacuum) on 32 vCPUs, summing to 90 min.", "r²SCAN single point, 3 runs (32 atoms, spin-polarised): from 2.5 min (560 k-points) to 2.8 min (96 k-points, cell with vacuum) on 16 vCPUs (AMD EPYC), summing to 7.9 min.", "Together these used 175 vCPU-hours.", "These runs were for 4 cuts of its faces together."]}}